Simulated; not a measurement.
{"compound": "Al(C4H11N)(StBu)3", "formula": "C16H38AlNS3", "g_per_mol": 367.6, "ligands_with_charges_guessed_from_their_bond_lengths": {"C4H11N": "CCN(C)C, bound by 1 N", "StBu": "CC(C)(C)[S-], bound by 1 S"}, "crystal": "The start is a measured structure (at 183 K, Sharma et al., 2022, doi:10.1039/D2CC03319D; COD 7130621). As it's used here, it's in Pbca and is made of molecules, with 8 C16H38AlNS3 in a primitive cell.", "method": "Plane-wave PAW DFT in VASP 6.6.1, at 520 eV, without spin–orbit coupling. rev-vdW-DF2 relaxed the crystal, with its cell and in its starting symmetry unless a mode at Γ proved clearly unstable, and the free molecule. r²SCAN-D4, r²SCAN+rVV10 and, in all but the dearest crystals, PBE0-D4 are single points on those structures. The compound is taken to stay this crystal and to evaporate whole: melting, other crystal forms, the loss of a ligand and decomposition weren't calculated, so a value doesn't show that it can be sublimed. Each molecule is in a cube that keeps it over 9 Å from its images, with a dipole correction. The crystal's k-mesh is 2×1×1 for its energies, in a primitive cell of 11.5×16.5×22.1 Å, and repeats over at least 10.5 Å for its relaxation. PBE0's exact exchange is cut off at 7 Å in both phases. No larger or smaller molecule was tried in the vapour. Its vibrations weren't calculated, so it has no vapour pressure, and the crystal's stability is untested.", "known_errors": ["In a check against measurements, rev-vdW-DF2 met our marks for enthalpies and temperatures, but missed our mark for changes between like compounds. They're mostly halides, carbonyls, cyclopentadienyls and β-diketonates, with no amide or alkoxide. Some vibrations, single points and gases' shapes were redone after its first scores.", "On 69 measured crystals the enthalpy's mean error was 13% in rev-vdW-DF2, 13% in r²SCAN-D4, 19% in r²SCAN+rVV10 and 11% in PBE0-D4, with biases of +8%, +3%, +17% and +3%. Part of that is the measurements', as two of one compound differ by 13% on average, in the 39 that have several. In rev-vdW-DF2 the change between 92 like pairs was off by 14 kJ/mol (81% of its mean size), with the right sign in 40 of the 53 changes of 10 kJ/mol or more.", "On 29, the kelvins at which a measured pressure is reached were off by 8%, 12%, 8% and 12%, in that order of methods, and the pressures by a mean 1.0, 1.6, 1.0 and 1.7 powers of ten. For the 16 metal-organics, hypothetical packings included, log10 of the calculated pressure over the measured one averaged +1.2, +1.9, +0.1 and +2.4, and 9 M(acac)3's entropies of sublimation were 12 to 20% too high, which r²SCAN+rVV10's high enthalpies offset.", "Hypothetical packings were off by 24% in 25 enthalpies and 15% in 6 temperatures, in rev-vdW-DF2. The worst temperature, ZrBr4's, was off by -44%.", "A second DFT program, our DFT code, repeated 44 early crystals' static energies on the same structures. It differed by a mean 1.5% in r²SCAN+rVV10, but was always lower in rev-vdW-DF2: by 4 to 7% for compounds with carbon, and by up to 18% for halides.", "In small crystals, 680 eV (six tested) or finer grids (five) moved the static energies by 0.6% at most. Another 3 Å on the least vacuum and the mesh's least repeat (eleven) moved them by up to 0.3%, or 2% in SbI3. A larger cell for the vibrations moved six crystals' entropies by up to 1.6%, and their lowest optical modes by up to 7%, but in 39 whose first cell had forces of over 0.04 eV/Å it moved the entropy by up to 6%, and in 17 of those a low mode by 10 to 58%. ", "For a random 30 early molecules of over 35 atoms, a longer search of the gas's shapes, from another seed, gained at most 0.6 kJ/mol (0.3% of the static energy). "], "spin": {"net_unpaired_electrons": "0", "about": "No other spin of the crystal's own molecule was calculated."}, "sublimation": [{"change": "Al(C4H11N)(StBu)3, crystal → Al(C4H11N)(StBu)3, gas", "static_energy_kJ_per_mol": {"rev-vdW-DF2": 144.8, "r²SCAN-D4": 125.1, "r²SCAN+rVV10": 145.9, "PBE0-D4": 117.2, "range": "28.7 kJ/mol, 22% of their mean size"}, "enthalpy_at_298_K_kJ_per_mol_guessed_as_2RT_less": {"rev-vdW-DF2": 139.8, "r²SCAN-D4": 120.2, "r²SCAN+rVV10": 141.0, "PBE0-D4": 112.2, "range": "28.8 kJ/mol, 22% of their mean size"}}], "parts_of_the_first_static_energy_kJ_per_mol": {"parting_the_rigid_molecules_in_rev-vdW-DF2": 153.0, "their_relaxing_in_the_gas_in_rev-vdW-DF2": -8.2, "the_D4_term_of_r²SCAN-D4": 84.4, "the_D4_term_of_PBE0-D4": 133.4}, "in_rev-vdW-DF2": {"mean_bonds_Å": {"measured": {"Al–S": 2.235, "Al–N": 2.037}, "relaxed_crystal": {"Al–S": 2.258, "Al–N": 2.057}, "gas": {"Al–S": 2.249, "Al–N": 2.079}}, "crystal": {"density_g_per_cm3": 1.163, "short_contacts_between_molecules_Å": {"C···H": 2.73, "H···H": 2.19, "C···C": 3.49}, "space_group": "Pbca", "hall_symbol": "-P 2ac 2ab", "cell_Å_and_degrees": [11.519, 16.46, 22.142, 90.0, 90.0, 90.0], "fractional_sites": "S 0.7270 0.8619 0.4804; S 0.8679 0.7923 0.3322; S 0.6598 0.9743 0.3331; Al 0.7222 0.8595 0.3785; N 0.5811 0.7849 0.3657; C 0.8308 0.9505 0.5690; C 0.6570 0.0140 0.5197; C 0.8481 0.0107 0.4655; C 0.9120 0.6863 0.4304; C 0.0319 0.8136 0.4244; C 0.0616 0.7012 0.3498; C 0.7463 0.9342 0.2184; C 0.8800 0.0134 0.2862; C 0.7040 0.0804 0.2422; C 0.3615 0.7791 0.3849; C 0.7681 0.9654 0.5090; C 0.9718 0.7466 0.3882; C 0.7540 0.0005 0.2667; C 0.5711 0.7663 0.3001; C 0.5996 0.7078 0.3992; C 0.4737 0.8280 0.3877; H 0.9120 0.9168 0.5618; H 0.7760 0.9160 0.6007; H 0.8526 0.0093 0.5903; H 0.6078 0.0214 0.4775; H 0.6798 0.0752 0.5366; H 0.6007 0.9842 0.5533; H 0.8747 0.0687 0.4865; H 0.8036 0.0243 0.4227; H 0.9272 0.9756 0.4557; H 0.8709 0.6366 0.4047; H 0.8468 0.7163 0.4591; H 0.9786 0.6590 0.4602; H 0.0709 0.8592 0.3940; H 0.1017 0.7864 0.4521; H 0.9696 0.8442 0.4545; H 0.0201 0.6541 0.3218; H 0.1241 0.6713 0.3804; H 0.1100 0.7432 0.3204; H 0.6555 0.9234 0.2049; H 0.7841 0.8766 0.2345; H 0.7956 0.9535 0.1780; H 0.8866 0.0630 0.3194; H 0.9328 0.0296 0.2462; H 0.9171 0.9578 0.3060; H 0.7016 0.1280 0.2772; H 0.6152 0.0718 0.2248; H 0.7590 0.1021 0.2047; H 0.2889 0.8198 0.3965; H 0.3596 0.7288 0.4176; H 0.3435 0.7551 0.3394; H 0.5528 0.8227 0.2753; H 0.5007 0.7224 0.2918; H 0.6537 0.7401 0.2847; H 0.6012 0.7203 0.4480; H 0.6830 0.6814 0.3852; H 0.5295 0.6643 0.3892; H 0.4667 0.8835 0.3601; H 0.4921 0.8468 0.4345"}, "gas": {"Al(C4H11N)(StBu)3": {"search": "The learned potential OrbMol-v2 relaxed 40 shaken starts, with any groups turned, and no other isomer tried. DFT relaxed the shape that it has in the crystal's start, and the potential's lowest. They ended within 0.3 kJ/mol.", "ligand_atoms_at_bonding_distance": "Al has 1 N and 3 S", "dipole_D": 3.26, "structure_Å": "S -1.664 -1.401 -0.176; S 1.735 -0.204 -1.460; S 0.195 1.423 1.642; Al -0.101 0.215 -0.232; N -1.053 1.618 -1.434; C -3.171 -2.936 1.460; C -2.943 -0.541 2.171; C -1.010 -2.132 2.452; C 0.714 -2.415 -2.856; C 1.833 -2.889 -0.649; C 3.198 -2.155 -2.623; C 2.797 2.307 1.082; C 2.588 0.092 2.266; C 2.021 2.222 3.466; C -3.124 3.142 -1.427; C -2.209 -1.748 1.584; C 1.849 -2.021 -1.909; C 2.008 1.499 2.114; C -0.104 2.728 -1.712; C -1.436 0.964 -2.714; C -2.266 2.115 -0.696; H -2.664 -3.812 1.027; H -4.032 -2.685 0.822; H -3.547 -3.210 2.460; H -2.269 0.322 2.279; H -3.330 -0.795 3.174; H -3.797 -0.254 1.538; H -1.359 -2.401 3.466; H -0.306 -1.292 2.546; H -0.478 -2.999 2.030; H 0.717 -1.782 -3.757; H -0.266 -2.334 -2.363; H 0.846 -3.465 -3.175; H 2.649 -2.607 0.034; H 1.971 -3.949 -0.930; H 0.874 -2.798 -0.119; H 3.236 -1.523 -3.523; H 3.349 -3.204 -2.930; H 4.027 -1.864 -1.961; H 2.369 3.313 0.960; H 2.811 1.801 0.105; H 3.843 2.418 1.420; H 2.020 -0.491 3.006; H 3.635 0.160 2.610; H 2.579 -0.443 1.305; H 1.448 1.662 4.220; H 1.589 3.231 3.382; H 3.061 2.319 3.820; H -3.963 3.416 -0.770; H -3.555 2.748 -2.358; H -2.576 4.067 -1.658; H 0.165 3.211 -0.763; H -0.552 3.463 -2.399; H 0.799 2.308 -2.178; H -2.174 0.176 -2.508; H -0.535 0.515 -3.155; H -1.859 1.699 -3.417; H -1.894 2.534 0.252; H -2.858 1.218 -0.456"}}}, "run_times": ["r²SCAN single point on a molecule, to choose its spin, in VASP (59 atoms): 60 s on 16 vCPUs (AMD EPYC).", "rev-vdW-DF2 relaxation of a crystal and its cell in VASP (472 atoms): 2,487 s on 32 vCPUs (AMD EPYC).", "single points on a crystal, up to r²SCAN+rVV10, in VASP (472 atoms): 3,677 s on 32 vCPUs (AMD EPYC).", "single points on a crystal, up to PBE0, in VASP (472 atoms): 11,938 s on 32 vCPUs (Intel Xeon).", "rev-vdW-DF2 single point on a molecule in its crystal's shape, in VASP (59 atoms): 168 s on 16 vCPUs (AMD EPYC).", "a search of a molecule's shapes, with the learned potential OrbMol-v2 (59 atoms): 254 s on 8 vCPUs (AMD EPYC).", "rev-vdW-DF2 relaxation of a molecule in VASP, 2 runs (59 atoms): 436 to 474 s each on 16 vCPUs (AMD EPYC).", "single points on a molecule, up to r²SCAN+rVV10, in VASP (59 atoms): 590 s on 16 vCPUs (AMD EPYC).", "single points on a molecule, up to PBE0, in VASP (59 atoms): 245 s on 16 vCPUs (AMD EPYC)."]}